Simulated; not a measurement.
{"series": "The cleavage of AlB2-type TiB2", "what_changes": "the plane", "about": "These values are gathered from the members' own records, and the series may have further members that aren't given here. A pair of members is compared in the methods that have both. The methods disagree on it if two put it in opposite orders, each by more than any stated margin, and it's otherwise too close to tell if one is within that margin. Signs are counted likewise. A percentage is null where the mean size is within the margin. Agreement between methods doesn't show that they're right.", "quantities": [{"quantity": "the lowest relaxed work of separation, in J/m²", "methods_and_checks": ["The work of separation is the energy to part the crystal at a cut, per unit area, and so is the sum of the two new faces' energies. The rigid one moves the two sides apart with no atom relaxed, and the traction is its slope with the opening. r²SCAN relaxed a member in VASP 6.6.1 (a patched build), and any other functional is a single point on its structures, strained to its own lattice but for HSE06 and r²SCAN+rVV10. The main method missed its check against published measurements, most of them taken from abstracts or at second hand: Griffith's toughness was off by 64% (1.3 MPa√m) at the median of 12 measured planes of metallic crystals, and too low in 9, as plastic flow adds to the real one, and the order was right in 60% of the pairs whose measurements differ by over 30%. The plane of lowest toughness was one that is seen to cleave most readily in 36 of 47 crystals."], "members": [{"member": "(0 0 0 1)", "note": "r²SCAN gave the host's atoms at the faces moments of up to 0.59 μB, though the crystal isn't a magnet. It tends to overstate metals' magnetism.", "r2SCAN": 8.54, "PBEsol": 9.04, "RPBE": 7.74, "r2SCAN+rVV10": 9.12}, {"member": "(1 0 -1 0)", "note": "r²SCAN gave the host's atoms at the faces moments of up to 0.36 μB, though the crystal isn't a magnet. It tends to overstate metals' magnetism.", "r2SCAN": 8.61, "PBEsol": 9.24, "RPBE": 7.77, "r2SCAN+rVV10": 9.22}, {"member": "(1 0 -1 1)", "r2SCAN": 6.48, "PBEsol": 7.0, "RPBE": 5.79, "r2SCAN+rVV10": 7.07}, {"member": "(1 1 -2 0)", "note": "No wider cell was searched.", "r2SCAN": 8.42, "PBEsol": 8.92, "RPBE": 7.59, "r2SCAN+rVV10": 9.0}], "agreement": {"margin": 0.03, "all methods": {"on_each_member's_sign": {"agree": 4, "disagree": 0}, "on_each_pair's_order": {"agree": 5, "disagree": 0, "too_close_to_tell": 1}}, "PBEsol against r2SCAN": {"on_each_member's_sign": {"agree": 4, "disagree": 0}, "on_each_pair's_order": {"agree": 6, "disagree": 0}, "mean_difference": 0.538, "mean_absolute_difference_as_percent_of_the_mean_size": 6.7, "mean_absolute_difference_in_changes_between_members_as_percent_of_their_mean_size": 6.3}, "RPBE against r2SCAN": {"on_each_member's_sign": {"agree": 4, "disagree": 0}, "on_each_pair's_order": {"agree": 5, "disagree": 0, "too_close_to_tell": 1}, "mean_difference": -0.79, "mean_absolute_difference_as_percent_of_the_mean_size": 9.9, "mean_absolute_difference_in_changes_between_members_as_percent_of_their_mean_size": 7.4}, "r2SCAN+rVV10 against r2SCAN": {"on_each_member's_sign": {"agree": 4, "disagree": 0}, "on_each_pair's_order": {"agree": 6, "disagree": 0}, "mean_difference": 0.59, "mean_absolute_difference_as_percent_of_the_mean_size": 7.4, "mean_absolute_difference_in_changes_between_members_as_percent_of_their_mean_size": 1.5}}}, {"quantity": "the rigid work of separation, in J/m²", "methods_and_checks": ["The work of separation is the energy to part the crystal at a cut, per unit area, and so is the sum of the two new faces' energies. The rigid one moves the two sides apart with no atom relaxed, and the traction is its slope with the opening. r²SCAN relaxed a member in VASP 6.6.1 (a patched build), and any other functional is a single point on its structures, strained to its own lattice but for HSE06 and r²SCAN+rVV10. The main method missed its check against published measurements, most of them taken from abstracts or at second hand: Griffith's toughness was off by 64% (1.3 MPa√m) at the median of 12 measured planes of metallic crystals, and too low in 9, as plastic flow adds to the real one, and the order was right in 60% of the pairs whose measurements differ by over 30%. The plane of lowest toughness was one that is seen to cleave most readily in 36 of 47 crystals."], "members": [{"member": "(0 0 0 1)", "note": "r²SCAN gave the host's atoms at the faces moments of up to 0.59 μB, though the crystal isn't a magnet. It tends to overstate metals' magnetism.", "r2SCAN": 8.75, "PBEsol": 9.22, "RPBE": 7.91, "r2SCAN+rVV10": 9.32}, {"member": "(1 0 -1 0)", "note": "r²SCAN gave the host's atoms at the faces moments of up to 0.36 μB, though the crystal isn't a magnet. It tends to overstate metals' magnetism.", "r2SCAN": 10.38, "PBEsol": 10.78, "RPBE": 9.39, "r2SCAN+rVV10": 10.93}, {"member": "(1 0 -1 1)", "r2SCAN": 7.01, "PBEsol": 7.48, "RPBE": 6.27, "r2SCAN+rVV10": 7.59}, {"member": "(1 1 -2 0)", "note": "No wider cell was searched.", "r2SCAN": 8.52, "PBEsol": 9.01, "RPBE": 7.69, "r2SCAN+rVV10": 9.1}], "agreement": {"margin": 0.03, "all methods": {"on_each_member's_sign": {"agree": 4, "disagree": 0}, "on_each_pair's_order": {"agree": 6, "disagree": 0}}, "PBEsol against r2SCAN": {"on_each_member's_sign": {"agree": 4, "disagree": 0}, "on_each_pair's_order": {"agree": 6, "disagree": 0}, "mean_difference": 0.458, "mean_absolute_difference_as_percent_of_the_mean_size": 5.3, "mean_absolute_difference_in_changes_between_members_as_percent_of_their_mean_size": 2.6}, "RPBE against r2SCAN": {"on_each_member's_sign": {"agree": 4, "disagree": 0}, "on_each_pair's_order": {"agree": 6, "disagree": 0}, "mean_difference": -0.85, "mean_absolute_difference_as_percent_of_the_mean_size": 9.8, "mean_absolute_difference_in_changes_between_members_as_percent_of_their_mean_size": 7.4}, "r2SCAN+rVV10 against r2SCAN": {"on_each_member's_sign": {"agree": 4, "disagree": 0}, "on_each_pair's_order": {"agree": 6, "disagree": 0}, "mean_difference": 0.57, "mean_absolute_difference_as_percent_of_the_mean_size": 6.6, "mean_absolute_difference_in_changes_between_members_as_percent_of_their_mean_size": 1.0}}}, {"quantity": "the peak of the rigid traction, in GPa", "methods_and_checks": ["The work of separation is the energy to part the crystal at a cut, per unit area, and so is the sum of the two new faces' energies. The rigid one moves the two sides apart with no atom relaxed, and the traction is its slope with the opening. r²SCAN relaxed a member in VASP 6.6.1 (a patched build), and any other functional is a single point on its structures, strained to its own lattice but for HSE06 and r²SCAN+rVV10. The main method missed its check against published measurements, most of them taken from abstracts or at second hand: Griffith's toughness was off by 64% (1.3 MPa√m) at the median of 12 measured planes of metallic crystals, and too low in 9, as plastic flow adds to the real one, and the order was right in 60% of the pairs whose measurements differ by over 30%. The plane of lowest toughness was one that is seen to cleave most readily in 36 of 47 crystals."], "members": [{"member": "(0 0 0 1)", "note": "r²SCAN gave the host's atoms at the faces moments of up to 0.59 μB, though the crystal isn't a magnet. It tends to overstate metals' magnetism.", "r2SCAN": 53.7, "PBEsol": 54.9, "RPBE": 48.7, "r2SCAN+rVV10": 54.9}, {"member": "(1 0 -1 0)", "note": "r²SCAN gave the host's atoms at the faces moments of up to 0.36 μB, though the crystal isn't a magnet. It tends to overstate metals' magnetism.", "r2SCAN": 67.4, "PBEsol": 70.0, "RPBE": 62.5, "r2SCAN+rVV10": 68.5}, {"member": "(1 0 -1 1)", "r2SCAN": 56.3, "PBEsol": 59.0, "RPBE": 52.3, "r2SCAN+rVV10": 57.6}, {"member": "(1 1 -2 0)", "note": "No wider cell was searched.", "r2SCAN": 68.6, "PBEsol": 70.7, "RPBE": 63.6, "r2SCAN+rVV10": 69.6}], "agreement": {"margin": 0.3, "all methods": {"on_each_member's_sign": {"agree": 4, "disagree": 0}, "on_each_pair's_order": {"agree": 6, "disagree": 0}}, "PBEsol against r2SCAN": {"on_each_member's_sign": {"agree": 4, "disagree": 0}, "on_each_pair's_order": {"agree": 6, "disagree": 0}, "mean_difference": 2.15, "mean_absolute_difference_as_percent_of_the_mean_size": 3.5, "mean_absolute_difference_in_changes_between_members_as_percent_of_their_mean_size": 9.0}, "RPBE against r2SCAN": {"on_each_member's_sign": {"agree": 4, "disagree": 0}, "on_each_pair's_order": {"agree": 6, "disagree": 0}, "mean_difference": -4.72, "mean_absolute_difference_as_percent_of_the_mean_size": 7.7, "mean_absolute_difference_in_changes_between_members_as_percent_of_their_mean_size": 5.6}, "r2SCAN+rVV10 against r2SCAN": {"on_each_member's_sign": {"agree": 4, "disagree": 0}, "on_each_pair's_order": {"agree": 6, "disagree": 0}, "mean_difference": 1.15, "mean_absolute_difference_as_percent_of_the_mean_size": 1.9, "mean_absolute_difference_in_changes_between_members_as_percent_of_their_mean_size": 1.8}}}, {"quantity": "Griffith's toughness at its least, in MPa√m", "methods_and_checks": ["The work of separation is the energy to part the crystal at a cut, per unit area, and so is the sum of the two new faces' energies. The rigid one moves the two sides apart with no atom relaxed, and the traction is its slope with the opening. r²SCAN relaxed a member in VASP 6.6.1 (a patched build), and any other functional is a single point on its structures, strained to its own lattice but for HSE06 and r²SCAN+rVV10. The main method missed its check against published measurements, most of them taken from abstracts or at second hand: Griffith's toughness was off by 64% (1.3 MPa√m) at the median of 12 measured planes of metallic crystals, and too low in 9, as plastic flow adds to the real one, and the order was right in 60% of the pairs whose measurements differ by over 30%. The plane of lowest toughness was one that is seen to cleave most readily in 36 of 47 crystals."], "members": [{"member": "(0 0 0 1)", "note": "r²SCAN gave the host's atoms at the faces moments of up to 0.59 μB, though the crystal isn't a magnet. It tends to overstate metals' magnetism.", "r2SCAN": 2.1}, {"member": "(1 0 -1 0)", "note": "r²SCAN gave the host's atoms at the faces moments of up to 0.36 μB, though the crystal isn't a magnet. It tends to overstate metals' magnetism.", "r2SCAN": 2.31}, {"member": "(1 0 -1 1)", "r2SCAN": 1.93}, {"member": "(1 1 -2 0)", "note": "No wider cell was searched.", "r2SCAN": 2.29}]}]}